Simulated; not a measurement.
{"formula": "RbLaSi(CN2)4", "space_group": "I-4", "property": "Raman spectrum", "method": {"name": "harmonic modes at Γ, from force constants, Born charges and Raman tensors by perturbation theory in r²SCAN, with Placzek's formula for a powder's areas at 532 nm and 300 K, off resonance", "program": "The DFT code, with our own scripts for the modes, their symmetries and their areas", "known_error": "In our tests on 40 insulators, half of 110 measured Raman lines were met within 1.4%, and nine in ten within 7%; the line of largest area was the one that is measured strongest in 8 of 10 crystals (whose spectra we took from memory), and no efficiency was set against a measured one."}, "notes": ["Strongest means of largest area. Widths aren't calculated, and a narrow line may stand taller.", "Only a few kinds of bond are examined in naming a mode's motion, so it may also stretch others.", "Stability away from Γ wasn't calculated.", "The remaining notes are on the crystal's structure and ground state.", "The gap in r²SCAN is typically 20 to 30% too narrow, by our tests."], "structure": {"cell": {"a": 8.516, "c": 6.865}, "sites": [["Rb", "2a", 0, 0, 0], ["La", "2c", 0, 0.5, 0.25], ["Si", "2d", 0, 0.5, 0.75], ["C", "8g", 0.1896, 0.2759, 0.632], ["N", "8g", 0.0956, 0.6222, 0.9089], ["N", "8g", 0.1566, 0.7446, 0.3338]], "relaxed_in": "r²SCAN", "starting_structure": "a calculated one from the Materials Project"}, "values": {"lines_allowed_by_symmetry": 31, "strongest_line_cm-1": 2192, "strongest_line_percent_of_area": 18, "strongest_line_efficiency_1e-9_per_cm_per_sr": 160, "total_efficiency_1e-9_per_cm_per_sr": 900, "lines": [{"frequency_cm-1": 28, "symmetry": "B", "area_percent_of_strongest": null, "kinetic_energy_and_motion": "Rb 78%"}, {"frequency_cm-1": 51, "symmetry": "E", "area_percent_of_strongest": 8, "kinetic_energy_and_motion": "Rb 75%"}, {"frequency_cm-1": 91, "symmetry": "E", "area_percent_of_strongest": 5, "kinetic_energy_and_motion": "N 69%; bends SiC₄N₈ groups"}, {"frequency_cm-1": 97, "symmetry": "A", "area_percent_of_strongest": 12, "kinetic_energy_and_motion": "N 74%, C 26%; turns SiC₄N₈ groups"}, {"frequency_cm-1": 118, "symmetry": "E", "area_percent_of_strongest": 32, "kinetic_energy_and_motion": "N 58%, C 22%, La 18%; turns SiC₄N₈ groups"}, {"frequency_cm-1": 124, "symmetry": "B", "area_percent_of_strongest": 59, "kinetic_energy_and_motion": "N 72%, C 22%; bends SiC₄N₈ groups"}, {"frequency_cm-1": 148, "symmetry": "A", "area_percent_of_strongest": 10, "kinetic_energy_and_motion": "N 83%, C 17%; bends SiC₄N₈ groups"}, {"frequency_cm-1": 163, "symmetry": "B", "area_percent_of_strongest": 2, "kinetic_energy_and_motion": "N 51%, La 36%"}, {"frequency_cm-1": 188, "symmetry": "E", "area_percent_of_strongest": 62, "kinetic_energy_and_motion": "N 68%, La 17%"}, {"frequency_cm-1": 196, "symmetry": "A", "area_percent_of_strongest": 6, "kinetic_energy_and_motion": "N 97%; bends SiC₄N₈ groups"}, {"frequency_cm-1": 217, "symmetry": "B", "area_percent_of_strongest": 7, "kinetic_energy_and_motion": "N 61%, Si 20%, La 16%; bends SiC₄N₈ groups"}, {"frequency_cm-1": 232, "symmetry": "E", "area_percent_of_strongest": 14, "kinetic_energy_and_motion": "N 70%; bends SiC₄N₈ groups"}, {"frequency_cm-1": 289, "symmetry": "B", "area_percent_of_strongest": 59, "kinetic_energy_and_motion": "N 91%; bends SiC₄N₈ groups"}, {"frequency_cm-1": 304, "symmetry": "A", "area_percent_of_strongest": 44, "kinetic_energy_and_motion": "N 72%, C 28%; bends SiC₄N₈ groups"}, {"frequency_cm-1": 371, "symmetry": "B", "area_percent_of_strongest": 6, "kinetic_energy_and_motion": "N 60%, C 26%; bends SiC₄N₈ groups"}, {"frequency_cm-1": 377, "symmetry": "E", "area_percent_of_strongest": 3, "kinetic_energy_and_motion": "N 58%, C 23%, Si 19%; bends SiC₄N₈ groups"}, {"frequency_cm-1": 546, "symmetry": "A", "area_percent_of_strongest": 11, "kinetic_energy_and_motion": "C 64%, N 36%; bends SiC₄N₈ groups"}, {"frequency_cm-1": 598, "symmetry": "B", "area_percent_of_strongest": 6, "kinetic_energy_and_motion": "C 68%, N 19%; bends SiC₄N₈ groups"}, {"frequency_cm-1": 607, "symmetry": "A", "area_percent_of_strongest": "<1", "kinetic_energy_and_motion": "C 69%, N 31%; bends SiC₄N₈ groups"}, {"frequency_cm-1": 610, "symmetry": "E", "area_percent_of_strongest": "<1", "kinetic_energy_and_motion": "C 69%, N 31%; bends SiC₄N₈ groups"}, {"frequency_cm-1": 617, "symmetry": "B", "area_percent_of_strongest": 1, "kinetic_energy_and_motion": "C 67%, N 30%; bends SiC₄N₈ groups"}, {"frequency_cm-1": 630, "symmetry": "E", "area_percent_of_strongest": 5, "kinetic_energy_and_motion": "C 56%, Si 27%, N 17%; bends SiC₄N₈ groups"}, {"frequency_cm-1": 733, "symmetry": "A", "area_percent_of_strongest": 4, "kinetic_energy_and_motion": "N 76%, C 24%; stretches Si–N symmetrically"}, {"frequency_cm-1": 776, "symmetry": "E", "area_percent_of_strongest": 7, "kinetic_energy_and_motion": "N 61%, Si 28%; stretches Si–N antisymmetrically"}, {"frequency_cm-1": 820, "symmetry": "B", "area_percent_of_strongest": 6, "kinetic_energy_and_motion": "N 51%, Si 41%; stretches Si–N antisymmetrically"}, {"frequency_cm-1": 1330, "symmetry": "E", "area_percent_of_strongest": "<1", "kinetic_energy_and_motion": "N 96%; stretches C–N"}, {"frequency_cm-1": 1356, "symmetry": "A", "area_percent_of_strongest": 16, "kinetic_energy_and_motion": "N 99%; stretches C–N"}, {"frequency_cm-1": 1357, "symmetry": "B", "area_percent_of_strongest": 3, "kinetic_energy_and_motion": "N 97%; stretches C–N"}, {"frequency_cm-1": 2172, "symmetry": "B", "area_percent_of_strongest": 60, "kinetic_energy_and_motion": "C 68%, N 32%; stretches C–N"}, {"frequency_cm-1": 2176, "symmetry": "E", "area_percent_of_strongest": 11, "kinetic_energy_and_motion": "C 69%, N 31%; stretches C–N"}, {"frequency_cm-1": 2192, "symmetry": "A", "area_percent_of_strongest": 100, "kinetic_energy_and_motion": "C 68%, N 32%; stretches C–N"}], "optical_modes_by_where_symmetry_allows_them": {"Raman": "9A", "Raman and infrared": "11B + 11E"}, "mean_electronic_permittivity": 3.07}, "ground_state": {"method": "r²SCAN", "program": "dft", "energy_above_hull_meV_per_atom": 23, "magnetic_order": "none"}, "notes_on_the_results": {"notes": ["Its lines under 50 cm⁻¹ aren't counted among the strongest, in the shares or in the efficiencies. They lie close to the laser's own line, and their areas go nearly as the inverse square of an unsure frequency. As calculated, and in percent of the strongest line above 50 cm⁻¹, the area is 51 at 28 cm⁻¹.", "In the vibration at 2192 cm⁻¹, with the largest move of an atom taken as 0.1 Å, the first-order changes of length include −0.13 to +0.16 Å for C–N (1.18 to 1.27 Å long, and changing most at 1.18), +0.02 Å for Si–N (1.71 Å long) and −0.05 to +0.01 Å for La–N (2.54 to 2.69 Å long, and changing most at 2.54).", "For the three strongest lines above 50 cm⁻¹, the sites with at least 15% of the kinetic energy are: C (68%) and N2 (26%) in the A line at 2192 cm⁻¹; N2 (45%), N1 (23%) and La (17%) in the E line at 188 cm⁻¹; C (68%) and N2 (27%) in the B line at 2172 cm⁻¹. An element's sites are numbered in the structure's order.", "Polar modes are given at their transverse frequencies, with only the Raman area that is scattered within about 15 cm⁻¹ of those. Their longitudinal and oblique waves scatter at other frequencies, up to 2256 cm⁻¹, and are left out of the lines, the total and the shares."]}, "run_times": {"this_property": ["r²SCAN DFPT Γ-point phonons, permittivity and Born charges with their ground state (15 atoms, 45 k-points, further k-points of its own for the field's response): 26 s on 16 vCPUs (AMD EPYC).", "r²SCAN DFPT Raman tensors and χ⁽²⁾ with their ground state (15 atoms, 3×3×3 k-mesh, further k-points of its own for the field's response): 41 s on 16 vCPUs (AMD EPYC).", "Together these used 18 vCPU-minutes."]}}